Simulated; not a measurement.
{"formula": "C12H12F6N2O4Si", "space_group": "P2_1/c", "property": "effective masses", "method": {"name": "r²SCAN+rVV10 without spin–orbit coupling or phonons, as the bare bands' conductivity masses, averaged over each edge's carriers at 300 K", "program": "The DFT code and BoltzTraP2 26.3.1"}, "notes": ["A carrier's mass is the harmonic mean over directions.", "The distance to the next band is the least at one k-point, among the states within 0.1 eV of the edge.", "A density-of-states mass gives the effective density of states at 300 K, and can lie under the conductivity mass where a band isn't parabolic.", "Values are capped at 50 mₑ. A heavier mass is only rough, and the interpolation's noise can make it far too light.", "Coordinates of k are in the reciprocal axes of the conventional cell.", "The remaining notes are on the crystal's structure and ground state.", "In a crystal of molecules, the gap in r²SCAN+rVV10 was typically 35 to 45% narrower than by G₀W₀ in our tests."], "caution": "Some of these results are doubtful; see the notes after them.", "values": {"electron_mass_mₑ": 4.5, "electron_masses_by_direction_mₑ": {"at 11° from the normal to the bc plane": 3.1, "along b": 4.9, "at 11° from c": 7.2}, "electron_density_of_states_mass_mₑ": 4.2, "effective_density_of_conduction_states_at_300_K_per_cm3": 2.1e+20, "conduction_bottom_at": "zone-boundary point k = (0.5, 0, 0)", "distance_to_the_next_conduction_band_eV": 0.0, "hole_mass_mₑ": 30, "hole_masses_by_direction_mₑ": {"at 9° from the normal to the bc plane": 20, "along b": 33, "at 9° from c": "over 50"}, "hole_density_of_states_mass_mₑ": 18, "effective_density_of_valence_states_at_300_K_per_cm3": 1.9e+21, "valence_top_at": "Γ", "distance_to_the_next_valence_band_eV": 0.0}, "structure": {"cell": {"a": 9.161, "b": 7.715, "c": 12.83, "beta": 131.4}, "sites": [["N", "4e", 0.2538, 0.1834, 0.3582], ["H", "4e", 0.1201, 0.1425, 0.2663], ["H", "4e", 0.1558, 0.648, 0.0744], ["H", "4e", 0.237, 0.6958, 0.3109], ["H", "4e", 0.2968, 0.1777, 0.7442], ["H", "4e", 0.3618, 0.5923, 0.5414], ["H", "4e", 0.4489, 0.6173, 0.7997], ["Si", "2a", 0, 0, 0], ["C", "4e", 0.1773, 0.0033, 0.4675], ["C", "4e", 0.3156, 0.1242, 0.4801], ["C", "4e", 0.3628, 0.2168, 0.848], ["C", "4e", 0.3828, 0.7293, 0.4051], ["C", "4e", 0.4514, 0.6713, 0.5332], ["C", "4e", 0.499, 0.1681, 0.6022], ["O", "4e", 0.0235, 0.5351, 0.8548], ["O", "4e", 0.2453, 0.5566, 0.0885], ["F", "4e", 0.0424, 0.701, 0.5735], ["F", "4e", 0.0428, 0.5813, 0.3997], ["F", "4e", 0.2374, 0.0483, 0.1229]], "relaxed_in": "r²SCAN+rVV10", "starting_structure": "a measured one from the Crystallography Open Database"}, "ground_state": {"method": "r²SCAN+rVV10", "program": "dft", "energy_above_hull_meV_per_atom": 172, "magnetic_order": "none"}, "notes_on_the_results": {"notes": ["Holes, whose edge lies at Γ: 20.1 mₑ at 9° from the normal to the bc plane, 33.1 along b and 53 at 9° from c, with a harmonic mean of 30.3. Their density-of-states mass, with all bands and valleys, is 18.1 mₑ. At the edge's own wavevector, the next band lies 0.09 eV lower. Among the states within 0.1 eV of the edge, that vertical distance falls to zero.", "HSE06 puts the valence top at zone-boundary point k = (0, 0.5, 0.5), so the holes' masses may differ from these.", "The remaining notes are on the crystal's structure and ground state.", "Its volume ends 6% smaller than in the measured structure from which it began. The calculation leaves out thermal and zero-point expansion."], "on_the_method": {"known_error": "We have no test on crystals of molecules or on bands as narrow as its electrons' and holes', whose masses depend strongly on the functional, and whose real carriers often hop as small polarons."}}, "run_times": {"this_property": ["r²SCAN+rVV10 single point with band energies, 5 runs (74 atoms, 3×3×3 k-mesh): from 30 s (bands at 28 k-points) to 2.5 min (bands at 320 k-points) on 16 vCPUs (Intel Xeon), summing to 8.2 min.", "BoltzTraP2, band interpolation and Boltzmann transport (74 atoms, 12 bands, 342 irreducible k-points): 5 s on 4 vCPUs (AMD EPYC).", "Together these used 2.2 vCPU-hours."]}}